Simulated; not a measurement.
{"formula": "VO2", "space_group": "P1", "property": "magnetic ordering temperature, exchange couplings and magnons", "method": {"name": "r²SCAN+U (U = 1 eV on V) fit to collinear orders' energies, with a classical Monte Carlo", "program": "The DFT code and UppASD 6.0.2", "known_error": "On oxides and fluorides with a U it was mostly too low, and came within a quarter of the measured ordering temperature for 7 of 9 in our first test but only 1 of 11 in a second, where it gave 0.1 to 2 times the measured one, and it was far too high for a ferromagnetic iodide."}, "notes": ["The Curie–Weiss temperature is much rougher than an ordering temperature, and can have the wrong sign where couplings compete.", "A coupling's neighbours are the number of such pairs that an atom of its first site has, on average.", "With the same couplings, quantum spins S would have mean-field and Curie–Weiss temperatures (S + 1)/S times as large as these classical ones.", "With a U the couplings and magnons may still be too strong. Classical spins order too low, which can hide that in the temperature.", "An element's sites are numbered as they come in the structure.", "The remaining notes are on the crystal's structure and ground state.", "r²SCAN+U can choose the wrong magnetic order, or give one to a crystal that really has none.", "A U can give moments to a compound with one d electron that really has none, as it does the metal SrVO₃, and VO₂, whose ions really pair.", "With a U, an order of the d orbitals can distort a crystal far more than it really does."], "caution": "Some of these results are doubtful; see the notes after them.", "structure": {"cell": {"a": 4.527, "b": 7.328, "c": 7.349, "alpha": 60.96, "beta": 89.51, "gamma": 89.96}, "sites": [["V", "1a", 0, 0, 0], ["V", "1a", 0.0004, 0.6836, 0.8184], ["V", "1a", 0.4875, 0.601, 0.2102], ["V", "1a", 0.4916, 0.391, 0.688], ["V", "1a", 0.5051, 0.8527, 0.4249], ["V", "1a", 0.5069, 0.2873, 0.1165], ["V", "1a", 0.9883, 0.1641, 0.5202], ["O", "1a", 0.2331, 0.8999, 0.5714], ["O", "1a", 0.2362, 0.1947, 0.732], ["O", "1a", 0.2385, 0.7512, 0.0238], ["O", "1a", 0.2531, 0.0412, 0.1554], ["O", "1a", 0.2626, 0.4765, 0.8712], ["O", "1a", 0.2699, 0.3287, 0.296], ["O", "1a", 0.3213, 0.6066, 0.444], ["O", "1a", 0.7294, 0.2265, 0.9277], ["O", "1a", 0.7292, 0.813, 0.2033], ["O", "1a", 0.7349, 0.6551, 0.6425], ["O", "1a", 0.7393, 0.0944, 0.3472], ["O", "1a", 0.749, 0.5218, 0.0557], ["O", "1a", 0.7506, 0.363, 0.4919], ["O", "1a", 0.8374, 0.9432, 0.7805]], "relaxed_in": "r²SCAN+U (U = 1 eV on V)", "starting_structure": "a calculated one from the Open Quantum Materials Database"}, "values": {"curie_temperature_K": 167, "mean_field_temperature_K": 268, "curie_weiss_temperature_K": 240, "model_keeps_the_order": true, "magnon_bandwidth_meV": 269, "spin_wave_stiffness_meV_Å2": 189, "exchange_stiffness_pJ_per_m": 2.5, "mean_spins_with_what_they_induce_μB": {"V6": 1.0, "V5": 1.0, "V3": 1.0, "V4": 1.0, "V1": 1.0, "V7": 1.0, "V2": 1.0}, "chief_couplings": [{"pair": "V6–V3", "distance_Å": 2.7, "neighbours": 1, "J_meV": 35.9}, {"pair": "V6–V5", "distance_Å": 2.88, "neighbours": 1, "J_meV": -8.0}, {"pair": "V3–V4", "distance_Å": 3.07, "neighbours": 1, "J_meV": 5.7}, {"pair": "V7–V2", "distance_Å": 3.12, "neighbours": 1, "J_meV": 5.1}, {"pair": "V1–V7", "distance_Å": 3.13, "neighbours": 1, "J_meV": 4.1}, {"pair": "V1–V2", "distance_Å": 3.19, "neighbours": 1, "J_meV": 5.7}, {"pair": "V4–V7", "distance_Å": 3.36, "neighbours": 1, "J_meV": 5.8}, {"pair": "V4–V7", "distance_Å": 3.39, "neighbours": 1, "J_meV": 3.0}, {"pair": "V3–V1", "distance_Å": 3.39, "neighbours": 1, "J_meV": 6.9}, {"pair": "V3–V1", "distance_Å": 3.45, "neighbours": 1, "J_meV": 9.4}, {"pair": "V5–V2", "distance_Å": 3.4, "neighbours": 1, "J_meV": 13.6}, {"pair": "V5–V2", "distance_Å": 3.4, "neighbours": 1, "J_meV": 9.0}, {"pair": "V6–V1", "distance_Å": 3.44, "neighbours": 1, "J_meV": 7.3}, {"pair": "V6–V1", "distance_Å": 3.5, "neighbours": 1, "J_meV": 8.9}, {"pair": "V6–V7", "distance_Å": 3.45, "neighbours": 1, "J_meV": 7.8}, {"pair": "V6–V7", "distance_Å": 3.52, "neighbours": 1, "J_meV": 11.9}, {"pair": "V3–V2", "distance_Å": 3.45, "neighbours": 1, "J_meV": 8.3}, {"pair": "V3–V2", "distance_Å": 3.5, "neighbours": 1, "J_meV": 4.7}, {"pair": "V4–V1", "distance_Å": 3.46, "neighbours": 1, "J_meV": 8.7}, {"pair": "V4–V1", "distance_Å": 3.53, "neighbours": 1, "J_meV": 7.8}, {"pair": "V6–V2", "distance_Å": 3.46, "neighbours": 1, "J_meV": 10.4}, {"pair": "V6–V2", "distance_Å": 3.52, "neighbours": 1, "J_meV": 12.9}, {"pair": "V5–V7", "distance_Å": 3.47, "neighbours": 1, "J_meV": 4.9}, {"pair": "V4–V2", "distance_Å": 3.52, "neighbours": 1, "J_meV": 5.8}, {"pair": "V4–V2", "distance_Å": 3.59, "neighbours": 1, "J_meV": 4.0}, {"pair": "V5–V1", "distance_Å": 3.54, "neighbours": 1, "J_meV": 4.4}, {"pair": "V5–V1", "distance_Å": 3.6, "neighbours": 1, "J_meV": 7.0}, {"pair": "V3–V7", "distance_Å": 3.66, "neighbours": 1, "J_meV": 6.2}]}, "measured": ["Measured on V2O4 (rutile, P42/mnm): Curie-Weiss temperature -720 K (magnetic susceptibility)."], "ground_state": {"method": "r²SCAN+U", "program": "dft", "energy_above_hull_meV_per_atom": 33, "magnetic_order": "ferromagnetic"}, "notes_on_the_results": {"notes": ["The couplings are from the energies of collinear orders, with the relaxed crystal held. 54 runs were made, in cells of up to 42 atoms, of which 7 are left out, for moments that changed their sizes or directions. The k-meshes have 48 to 96 points.", "They are fitted to E = −Σ J e·e over pairs of unit vectors, so a positive J favours parallel spins. There are 32 couplings, out to 3.7 Å, which take in those of longer bonds. Of the couplings, 4 are too small to tell from none, and taken as none. The fit misses the energies by 1.0 meV per spin, where those energies span 50 meV per spin. So large a misfit could hide weak couplings that matter, so the results are rough.", "All of one atom's couplings add up to: V6 +87.2, V5 +31.0, V3 +77.2, V4 +40.7, V1 +70.3, V7 +48.6, V2 +79.5 meV.", "In the model this order is stable against every small turn, so no spiral, canting or other order lies lower.", "The magnons are from linear spin-wave theory without anisotropy. Their stiffness is the geometric mean of three principal values that run from 140 to 250 meV Å².", "The remaining notes are on the crystal's structure and ground state.", "The crystal's relaxation began in space group P3 with 21 atoms in the primitive cell, and didn't keep that symmetry.", "The crystal lies 33 meV per atom above another structure of this formula, one from our own calculations in space group P2_1/c.", "Another structure of this formula, a measured one (COD 3000344) in space group P2_1/c, lies 24 meV per atom below the crystal."]}, "run_times": {"this_property": ["r²SCAN+U single point, 55 runs (spin-polarised): from 22 s (21 atoms, 96 k-points) to 57 s (42 atoms, 48 k-points) on 16 vCPUs (AMD EPYC), summing to 35 min.", "UppASD, classical Heisenberg Monte Carlo temperature scan with the model's ground state and spin waves (7 spins and 28 couplings per cell, supercells of some thousands of spins): 19 s on 16 vCPUs (AMD EPYC).", "Together these used 9.3 vCPU-hours."]}}